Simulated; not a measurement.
{"formula": "GeTe", "space_group": "R3m", "property": "Raman spectrum", "method": {"name": "harmonic modes at Γ, from force constants by displacements in r²SCAN+rVV10, and Born charges and Raman tensors by perturbation theory in r²SCAN, with Placzek's formula for a powder's areas at 532 nm and 300 K, off resonance", "program": "The DFT code, with our own scripts for the modes, their symmetries and their areas", "known_error": "In our tests on 40 insulators, half of 110 measured Raman lines were met within 1.4%, and nine in ten within 7%."}, "notes": ["Strongest means of largest area. Widths aren't calculated, and a narrow line may stand taller.", "Stability away from Γ wasn't calculated.", "The values leave out spin–orbit coupling.", "The remaining notes are on the crystal's structure and ground state.", "A real form can lie above another if it is made at high pressure or temperature. DFT can also misrank two forms, as r²SCAN puts rutile above anatase, and hcp Co above bcc.", "Without spin–orbit coupling, a narrow gap in r²SCAN+rVV10 of a compound of Sb, Te, Hg or Tl can be too wide as well as too narrow."], "caution": "Some of these results are doubtful; see the notes after them.", "values": {"lines_allowed_by_symmetry": 2, "strongest_line_cm-1": null, "strongest_line_percent_of_area": null, "strongest_line_efficiency_1e-9_per_cm_per_sr": null, "total_efficiency_1e-9_per_cm_per_sr": null, "lines": [{"frequency_cm-1": 98, "symmetry": "E", "area_percent_of_strongest": null, "kinetic_energy_and_motion": "Ge 64%, Te 36%"}, {"frequency_cm-1": 151, "symmetry": "A1", "area_percent_of_strongest": null, "kinetic_energy_and_motion": "Ge 64%, Te 36%"}], "optical_modes_by_where_symmetry_allows_them": {"Raman and infrared": "A1 + E"}, "mean_electronic_permittivity": 37.41}, "measured": ["The measured highest Raman-active phonon that isn't an LO mode is about 127 cm⁻¹, by Raman scattering (quoted by Hase et al., arXiv:1011.3624, 2010).", "Another published value of the highest Raman-active phonon that isn't an LO mode is 122 cm⁻¹, at 300 K, by Raman scattering, on a film (Andrikopoulos et al., arXiv:cond-mat/0602167, 2006).", "A measured frequency includes anharmonicity, which a harmonic one leaves out, and a mode that the measurement doesn't see can lie higher.", "Measured: electronic permittivity 36 (295 K)."], "structure": {"cell": {"a": 4.172, "c": 10.811}, "sites": [["Ge", "3a", 0, 0, 0], ["Te", "3a", 0, 0, 0.4677]], "relaxed_in": "r²SCAN+rVV10", "starting_structure": "a calculated one from the Materials Project"}, "ground_state": {"method": "r²SCAN+rVV10", "program": "dft", "energy_above_hull_meV_per_atom": 24, "magnetic_order": "none"}, "notes_on_the_results": {"notes": ["The program's own bound on the numerical error of the Raman tensors, in r²SCAN, stayed over a quarter of their largest entry on the meshes that were tried. That happens where the bands are light and the gap is narrow, and here the gap on the k-mesh is about 0.6 eV. So the lines' areas are unsettled, and nothing that rests on them counts as a value.", "This crystal's measured lines, matched by symmetry and order, are as quoted by Wang et al. (PMC8269605).", "By the unsettled areas, the line of largest area, at 98 cm⁻¹ and of symmetry E, has an efficiency of 3478559 × 10⁻⁹ per cm and steradian, and 87% of the area of all the transverse lines. Together, they have 4016398 in the same unit.", "The Raman tensors hadn't settled with the k-points and the real-space grids. The DFT code bounds their error by 99% of the largest entry, and a strength goes as their square.", "With a least direct gap of only 0.73 eV in r²SCAN+rVV10, the Raman strengths are rough, and in our test a gap of 1.2 eV gave ZnO the wrong strongest line. They grow fast as a gap narrows, so any error in the gap shows in them, and a laser of 2.33 eV that is near the real gap, or above it, gives other strengths, by resonance.", "Polar modes are given at their transverse frequencies, with only the Raman area that is scattered near those. Their longitudinal and oblique waves scatter at other frequencies, up to 169 cm⁻¹, and are left out of the lines, the total and the shares.", "The remaining notes are on the crystal's structure and ground state.", "The crystal lies 24 meV per atom above another structure of this formula, one from Alexandria in space group R-3m, whose strongest bonds, judged by their lengths, form layers."]}, "run_times": {"this_property": ["r²SCAN+rVV10 finite-difference Γ-point phonons with their ground state (2 atoms, 9×9×9 k-mesh): 20 s on 16 vCPUs (AMD EPYC).", "r²SCAN DFPT permittivity and Born charges with their ground state (2 atoms, 9×9×9 k-mesh, 12×12×12 k-mesh for the field's response in a reduced basis): 2.2 min on 4 vCPUs (AMD EPYC).", "r²SCAN DFPT Raman tensors and χ⁽²⁾ with their ground state, 2 runs (2 atoms, 18×18×18 k-mesh for the field's response in a reduced basis): 4.2 min (6×6×6 k-mesh) and 9.1 min (8×8×8 k-mesh) on 16 vCPUs.", "Together these used 3.8 vCPU-hours."]}}